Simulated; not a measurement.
{"formula": "ScSnF5", "space_group": "C2/c", "property": "refractive index and optical absorption", "method": {"name": "r²SCAN by independent particles, moved to HSE06's gap, without excitons, local fields, phonons or spin–orbit coupling", "program": "dft", "known_error": "In our tests on 54 crystals with direct gaps over 1.2 eV, it missed the refractive index measured below the gap by 3% on average, while Abbe numbers were about a quarter too high, and absorption near the edge was often only half the measured."}, "notes": ["The onsets rest on HSE06's gap, which is too narrow in such halides, and leave out excitons, which lower a real edge and so take back part of that error. In our tests on five, that gap lay from 1.5 eV under the measured edge of absorption to 0.3 above it.", "Coordinates of k are in the reciprocal axes of the conventional cell.", "The remaining notes are on the crystal's structure and ground state.", "The gap of a halide in r²SCAN is typically 25 to 35% too narrow, by our tests."], "caution": "The crystal's structure or ground state is in some doubt; see the notes after the results.", "values": {"refractive_index_at_long_wavelengths": 1.64, "electronic_permittivity": 2.69, "refractive_index_at_589_nm": 1.67, "refractive_index_at_589_nm_by_polarisation": {"along b": 1.62, "nearly perpendicular to the bc plane": 1.68, "at 3° from c": 1.7}, "birefringence_at_long_wavelengths": 0.067, "birefringence_at_589_nm": 0.082, "abbe_number": 30, "onset_of_direct_absorption_at_1_per_μm_eV": 4.84, "onset_above_band_gap_eV": 0.03, "onset_of_direct_absorption_at_10_per_μm_eV": 5.0, "direct_absorption_at_589_nm_per_μm": 0, "efficiency_of_an_ideal_solar_cell_0.5_μm_thick_by_direct_absorption_percent": 0.0}, "structure": {"cell": {"a": 8.151, "b": 7.358, "c": 7.788, "beta": 105.13}, "sites": [["Sc", "4a", 0, 0, 0], ["Sn", "4e", 0, 0.5266, 0.25], ["F", "4e", 0, 0.0774, 0.25], ["F", "8f", 0.0662, 0.2558, 0.6008], ["F", "8f", 0.2442, 0.0683, 0.0531]], "relaxed_in": "r²SCAN", "starting_structure": "a calculated one from the Alexandria database"}, "ground_state": {"method": "r²SCAN", "program": "dft", "energy_above_hull_meV_per_atom": 34, "magnetic_order": "none"}, "notes_on_the_results": {"notes": ["Every transition is moved up by 0.77 eV, which makes the least direct gap 4.83 eV, as in HSE06. That is also its band gap, to within 0.02 eV.", "The transition across r²SCAN's least direct gap, at the zone-boundary point k = (1, 0, 0), is allowed: its Kane energy 2|p|²/m is 1.85 eV, as a mean over polarisations.", "Some polarisation reaches 1 per μm at 4.83 eV, and at 5.59 eV all of them do, a spread of 0.77 eV. The first polarisation lies along c and the last at 28° from a, 79° apart.", "Up to 12 eV, the mean ε₂, smoothed, has 6 peaks, of which the lowest in energy and the most prominent are 1.7 at 5.3 eV, 2.0 at 6.3 eV, 2.9 at 7.7 eV and 3.0 at 8.9 eV.", "The remaining notes are on the crystal's structure and ground state.", "The crystal's relaxation moved far from the starting structure."]}, "run_times": {"this_property": ["HSE06 single point with band energies (14 atoms, 30 k-points, bands at 4 k-points): 20 s on 16 vCPUs (AMD EPYC).", "r²SCAN single point with independent-particle optics, 2 runs (14 atoms, 75 k-points): 19 s (1 k-point for the optics, 37 empty bands) and 6.0 min (57 empty bands) on 4 vCPUs (AMD EPYC).", "Together these used 31 vCPU-minutes."]}}